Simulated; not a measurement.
{"formula": "CdIn2O4", "space_group": "Fd-3m", "property": "cell", "units": {"volume": "Å³ per atom", "a": "Å"}, "notes": ["The measured volume is a single paper's, mostly at room temperature, and other papers' can differ from it by 1 or 2%.", "A calculated cell leaves out zero-point and thermal expansion, unless its method names them.", "The starting structure is a measured one from the Crystallography Open Database, with 14 atoms in the primitive cell.", "It is calculated as a normal spinel, with all the Cd on the tetrahedral sites. Real samples can be partly inverted.", "A method without structure_from relaxed the crystal itself. Its time sums all of its runs on this crystal, with any search of magnetic orders. A method with structure_from starts from that ground state, whose runs its time leaves out, and so does one with relaxed_again_from, which then relaxes the crystal by its own method. Runs on elements and free atoms, which many crystals share, are mostly left out too. Machines differ, so like runs' times can differ severalfold. K-points are counted before symmetry."], "calculated": {"the local density approximation": [{"method": "LDA", "program": "our DFT code", "values": {"volume": 13.42, "a": 9.092}, "vCPU_hours": 0.047, "longest_run": "Our DFT code, LDA single point with band energies (14 atoms, 4×4×4 k-mesh, bands at 32 k-points): 10 s on 4 vCPUs (Intel Xeon)"}], "GGAs": [{"method": "AM05", "program": "VASP 6.6.1", "values": {"volume": 13.9, "a": 9.2}}, {"method": "BLYP", "program": "our DFT code", "values": {"volume": 14.94, "a": 9.422}, "vCPU_hours": 0.043, "longest_run": "Our DFT code, BLYP single point (14 atoms, 4×4×4 k-mesh, spin-polarised): 9 s on 4 vCPUs (Intel Xeon)"}, {"method": "PBE", "program": "VASP 6.6.1", "values": {"volume": 14.43, "a": 9.313}}, {"method": "PBE", "program": "our DFT code", "values": {"volume": 14.44, "a": 9.315}, "vCPU_hours": 0.061, "longest_run": "Our DFT code, PBE single point with band energies (14 atoms, 5×5×5 k-mesh, bands at 29 k-points): 11 s on 4 vCPUs (Intel Xeon)"}, {"method": "PBEsol", "program": "our DFT code", "values": {"volume": 13.86, "a": 9.191}, "vCPU_hours": 0.044, "longest_run": "Our DFT code, PBEsol single point (14 atoms, 6×6×6 k-mesh): 10 s on 4 vCPUs (Intel Xeon)"}, {"method": "PBEsol", "program": "VASP 6.6.1", "values": {"volume": 13.85, "a": 9.188}}, {"method": "revPBE", "program": "our DFT code", "values": {"volume": 14.75, "a": 9.383}, "vCPU_hours": 0.053, "longest_run": "Our DFT code, revPBE relaxation (14 atoms, 4×4×4 k-mesh, 5 steps): 12 s on 4 vCPUs (Intel Xeon)"}, {"method": "RPBE", "program": "our DFT code", "values": {"volume": 14.88, "a": 9.409}, "vCPU_hours": 0.056, "longest_run": "Our DFT code, RPBE single point with band energies (14 atoms, 5×5×5 k-mesh, bands at 30 k-points): 12 s on 4 vCPUs (Intel Xeon)"}], "GGAs with dispersion forces": [{"method": "BEEF-vdW", "program": "VASP 6.6.1", "values": {"volume": 14.63, "a": 9.357}}, {"method": "optB86b-vdW", "program": "VASP 6.6.1", "values": {"volume": 14.09, "a": 9.241}}, {"method": "optB88-vdW", "program": "VASP 6.6.1", "values": {"volume": 14.24, "a": 9.274}}, {"method": "PBE+D3", "program": "our DFT code", "values": {"volume": 14.16, "a": 9.256}, "vCPU_hours": 0.06, "longest_run": "Our DFT code, PBE+D3 relaxation (14 atoms, 4×4×4 k-mesh, 5 steps): 11 s on 4 vCPUs (Intel Xeon)"}, {"method": "rev-vdW-DF2", "program": "VASP 6.6.1", "values": {"volume": 14.14, "a": 9.251}}, {"method": "revPBE+D3", "program": "our DFT code", "values": {"volume": 14.2, "a": 9.264}, "vCPU_hours": 0.044, "longest_run": "Our DFT code, revPBE+D3 single point with band energies (14 atoms, 4×4×4 k-mesh, bands at 32 k-points): 11 s on 4 vCPUs (Intel Xeon)"}, {"method": "rVV10", "program": "VASP 6.6.1", "values": {"volume": 14.56, "a": 9.342}}, {"method": "vdW-DF-cx", "program": "VASP 6.6.1", "values": {"volume": 13.94, "a": 9.208}}, {"method": "vdW-DF2", "program": "VASP 6.6.1", "values": {"volume": 15.21, "a": 9.479}}, {"method": "vdW-DF3-opt2", "program": "VASP 6.6.1", "values": {"volume": 14.07, "a": 9.236}}], "meta-GGAs": [{"method": "LAK", "program": "VASP 6.6.1", "values": {"volume": 14.34, "a": 9.296}}, {"method": "MS2", "program": "VASP 6.6.1", "values": {"volume": 13.89, "a": 9.196}}, {"method": "revTPSS", "program": "VASP 6.6.1", "values": {"volume": 14.07, "a": 9.237}}, {"method": "r²SCAN", "program": "our DFT code", "values": {"volume": 13.91, "a": 9.201}, "vCPU_hours": 0.038, "longest_run": "Our DFT code, r²SCAN relaxation (14 atoms, 4×4×4 k-mesh, 5 steps): 9 s on 4 vCPUs (Intel Xeon Platinum 8488C)"}, {"method": "r²SCAN", "program": "VASP 6.6.1", "values": {"volume": 13.9, "a": 9.2}}, {"method": "r²SCAN", "program": "ABINIT 10.8.3", "values": {"volume": 13.91, "a": 9.2}}, {"method": "r²SCAN+D3", "program": "our DFT code", "values": {"volume": 13.79, "a": 9.175}, "vCPU_hours": 0.048, "longest_run": "Our DFT code, r²SCAN+D3 single point with band energies (14 atoms, 4×4×4 k-mesh, bands at 32 k-points): 12 s on 4 vCPUs (Intel Xeon)"}, {"method": "r²SCAN+D4", "program": "our DFT code", "values": {"volume": 13.81, "a": 9.178}, "vCPU_hours": 0.038, "longest_run": "Our DFT code, r²SCAN+D4 single point (14 atoms, 4×4×4 k-mesh, spin-polarised): 10 s on 4 vCPUs (Intel Xeon)"}, {"method": "r²SCAN+rVV10", "program": "our DFT code", "values": {"volume": 13.78, "a": 9.172}, "vCPU_hours": 0.053, "longest_run": "Our DFT code, r²SCAN+rVV10 relaxation (14 atoms, 4×4×4 k-mesh, 4 steps): 13 s on 4 vCPUs (Intel Xeon)"}, {"method": "SCAN", "program": "VASP 6.6.1", "values": {"volume": 13.82, "a": 9.181}}], "hybrid functionals": [{"method": "B3LYP", "program": "our DFT code", "values": {"volume": 14.29, "a": 9.284}, "vCPU_hours": 0.3, "longest_run": "Our DFT code, B3LYP relaxation (14 atoms, 3×3×3 k-mesh, 5 steps): 29 s on 16 vCPUs (AMD EPYC)"}, {"method": "HSE06", "program": "our DFT code", "values": {"volume": 13.87, "a": 9.192}, "vCPU_hours": 0.25, "longest_run": "Our DFT code, HSE06 single point (14 atoms, 4×4×4 k-mesh): 24 s on 16 vCPUs (AMD EPYC)"}, {"method": "HSE06", "program": "VASP 6.6.1", "values": {"volume": 13.85, "a": 9.189}}, {"method": "HSE06+D3", "program": "our DFT code", "values": {"volume": 13.56, "a": 9.123}, "vCPU_hours": 0.27, "longest_run": "Our DFT code, HSE06 single point (14 atoms, 4×4×4 k-mesh): 23 s on 16 vCPUs (Intel Xeon)"}, {"method": "HSEsol", "program": "our DFT code", "values": {"volume": 13.5, "a": 9.109}, "vCPU_hours": 0.41, "longest_run": "Our DFT code, HSEsol relaxation (14 atoms, 3×3×3 k-mesh, 4 steps): 59 s on 16 vCPUs (AMD EPYC)"}, {"method": "PBE0", "program": "our DFT code", "values": {"volume": 13.86, "a": 9.19}, "vCPU_hours": 0.31, "longest_run": "Our DFT code, PBE0 relaxation (14 atoms, 3×3×3 k-mesh, 4 steps): 28 s on 16 vCPUs (AMD EPYC)"}, {"method": "r²SCAN0", "program": "our DFT code", "values": {"volume": 13.59, "a": 9.131}, "vCPU_hours": 0.27, "longest_run": "Our DFT code, r²SCAN0 single point (14 atoms, 4×4×4 k-mesh): 23 s on 16 vCPUs (Intel Xeon)"}, {"method": "r²SCANh", "program": "our DFT code", "values": {"volume": 13.78, "a": 9.172}, "vCPU_hours": 0.21, "longest_run": "Our DFT code, r²SCANh relaxation (14 atoms, 3×3×3 k-mesh, 4 steps): 18 s on 16 vCPUs (AMD EPYC)"}]}, "without_a_value": [{"methods": ["r²SCAN-L in VASP"], "why": "Our set-up doesn't run it."}, {"methods": ["OFR2 in VASP"], "why": "Our set-up doesn't run it."}]}